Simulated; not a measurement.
{"series": "A molecule breaks one of its bonds on a bare surface (the surface: a free monolayer of MoS₂)", "what_changes": "the etchant", "about": "These values are gathered from the members' own records, and the series may have further members that aren't given here. A pair of members is compared in the methods that have both. The methods disagree on it if two put it in opposite orders, each by more than any stated margin, and it's otherwise too close to tell if one is within that margin. Signs are counted likewise. A percentage is null where the mean size is within the margin. Agreement between methods doesn't show that they're right.", "quantities": [{"quantity": "the barrier from the lowest earlier minimum on the surface to the saddle, in eV", "methods_and_checks": ["Plane-wave PAW DFT on slabs in the DFT code, with no zero-point terms. A learned potential proposed the structures, r²SCAN+rVV10 converged them, and any other method is a single point on those. This sort of step hasn't been checked against measurements. Where 17 saddles from the same search were set against experiments, mostly for small molecules on silicon and metals, r²SCAN+rVV10's energy from the gas was off by 0.38 eV on average (70% of their mean size), and too low in 16. RPBE has no dispersion term, so can put a state that dispersion binds, as it does a large adsorbed molecule, far too high. The methods' agreement is therefore also counted without it."], "members": [{"member": "ClF₃", "r²SCAN+rVV10": 0.39, "HSE06-D3(BJ)": 0.74, "rev-vdW-DF2": 0.19, "RPBE": 0.16}, {"member": "Cl₂", "note": "Its own record lists a doubt.", "r²SCAN+rVV10": 1.34, "HSE06-D3(BJ)": 1.53, "rev-vdW-DF2": 1.24, "RPBE": 1.64}, {"member": "F₂", "note": "A path with no barrier was found."}, {"member": "O₃", "note": "Its own record lists a doubt.", "r²SCAN+rVV10": 0.59, "HSE06-D3(BJ)": 0.86, "rev-vdW-DF2": 0.56, "RPBE": 0.7}], "agreement": {"margin": 0.03, "all methods but RPBE": {"on_each_member's_sign": {"agree": 3, "disagree": 0}, "on_each_pair's_order": {"agree": 3, "disagree": 0}}, "all methods": {"on_each_member's_sign": {"agree": 3, "disagree": 0}, "on_each_pair's_order": {"agree": 3, "disagree": 0}}, "HSE06-D3(BJ) against r²SCAN+rVV10": {"on_each_member's_sign": {"agree": 3, "disagree": 0}, "on_each_pair's_order": {"agree": 3, "disagree": 0}, "mean_difference": 0.27, "mean_absolute_difference_as_percent_of_the_mean_size": 34.9, "mean_absolute_difference_in_changes_between_members_as_percent_of_their_mean_size": 16.8}, "rev-vdW-DF2 against r²SCAN+rVV10": {"on_each_member's_sign": {"agree": 3, "disagree": 0}, "on_each_pair's_order": {"agree": 3, "disagree": 0}, "mean_difference": -0.11, "mean_absolute_difference_as_percent_of_the_mean_size": 14.2, "mean_absolute_difference_in_changes_between_members_as_percent_of_their_mean_size": 17.9}, "RPBE against r²SCAN+rVV10": {"on_each_member's_sign": {"agree": 3, "disagree": 0}, "on_each_pair's_order": {"agree": 3, "disagree": 0}, "mean_difference": 0.06, "mean_absolute_difference_as_percent_of_the_mean_size": 27.6, "mean_absolute_difference_in_changes_between_members_as_percent_of_their_mean_size": 55.8}}}, {"quantity": "the largest rise on the whole way from the reactants to the products, any desorption included, in eV", "methods_and_checks": ["Plane-wave PAW DFT on slabs in the DFT code, with no zero-point terms. A learned potential proposed the structures, r²SCAN+rVV10 converged them, and any other method is a single point on those. This sort of step hasn't been checked against measurements. Where 17 saddles from the same search were set against experiments, mostly for small molecules on silicon and metals, r²SCAN+rVV10's energy from the gas was off by 0.38 eV on average (70% of their mean size), and too low in 16. RPBE has no dispersion term, so can put a state that dispersion binds, as it does a large adsorbed molecule, far too high. The methods' agreement is therefore also counted without it."], "members": [{"member": "ClF₃", "r²SCAN+rVV10": 0.39, "HSE06-D3(BJ)": 0.74, "rev-vdW-DF2": 0.19, "RPBE": 0.23}, {"member": "Cl₂", "note": "Its own record lists a doubt.", "r²SCAN+rVV10": 1.34, "HSE06-D3(BJ)": 1.53, "rev-vdW-DF2": 1.24, "RPBE": 1.67}, {"member": "F₂", "note": "No saddle was found.", "r²SCAN+rVV10": 0.0}, {"member": "O₃", "note": "Its own record lists a doubt.", "r²SCAN+rVV10": 0.59, "HSE06-D3(BJ)": 0.86, "rev-vdW-DF2": 0.56, "RPBE": 0.8}], "agreement": {"margin": 0.03, "all methods but RPBE": {"on_each_member's_sign": {"agree": 3, "disagree": 0}, "on_each_pair's_order": {"agree": 3, "disagree": 0}}, "all methods": {"on_each_member's_sign": {"agree": 3, "disagree": 0}, "on_each_pair's_order": {"agree": 3, "disagree": 0}}, "HSE06-D3(BJ) against r²SCAN+rVV10": {"on_each_member's_sign": {"agree": 3, "disagree": 0}, "on_each_pair's_order": {"agree": 3, "disagree": 0}, "mean_difference": 0.27, "mean_absolute_difference_as_percent_of_the_mean_size": 34.9, "mean_absolute_difference_in_changes_between_members_as_percent_of_their_mean_size": 16.8}, "rev-vdW-DF2 against r²SCAN+rVV10": {"on_each_member's_sign": {"agree": 3, "disagree": 0}, "on_each_pair's_order": {"agree": 3, "disagree": 0}, "mean_difference": -0.11, "mean_absolute_difference_as_percent_of_the_mean_size": 14.2, "mean_absolute_difference_in_changes_between_members_as_percent_of_their_mean_size": 17.9}, "RPBE against r²SCAN+rVV10": {"on_each_member's_sign": {"agree": 3, "disagree": 0}, "on_each_pair's_order": {"agree": 3, "disagree": 0}, "mean_difference": 0.127, "mean_absolute_difference_as_percent_of_the_mean_size": 30.2, "mean_absolute_difference_in_changes_between_members_as_percent_of_their_mean_size": 51.6}}}, {"quantity": "the saddle's energy from the gas, in eV", "methods_and_checks": ["Plane-wave PAW DFT on slabs in the DFT code, with no zero-point terms. A learned potential proposed the structures, r²SCAN+rVV10 converged them, and any other method is a single point on those. This sort of step hasn't been checked against measurements. Where 17 saddles from the same search were set against experiments, mostly for small molecules on silicon and metals, r²SCAN+rVV10's energy from the gas was off by 0.38 eV on average (70% of their mean size), and too low in 16. RPBE has no dispersion term, so can put a state that dispersion binds, as it does a large adsorbed molecule, far too high. The methods' agreement is therefore also counted without it."], "members": [{"member": "ClF₃", "r²SCAN+rVV10": 0.03, "HSE06-D3(BJ)": 0.43, "rev-vdW-DF2": -0.19, "RPBE": 0.23}, {"member": "Cl₂", "note": "Its own record lists a doubt.", "r²SCAN+rVV10": 1.09, "HSE06-D3(BJ)": 1.23, "rev-vdW-DF2": 0.97, "RPBE": 1.67}, {"member": "F₂", "note": "A path with no barrier was found."}, {"member": "O₃", "note": "Its own record lists a doubt.", "r²SCAN+rVV10": 0.32, "HSE06-D3(BJ)": 0.69, "rev-vdW-DF2": 0.31, "RPBE": 0.8}], "agreement": {"margin": 0.03, "all methods but RPBE": {"on_each_member's_sign": {"agree": 2, "disagree": 1}, "on_each_pair's_order": {"agree": 3, "disagree": 0}}, "all methods": {"on_each_member's_sign": {"agree": 2, "disagree": 1}, "on_each_pair's_order": {"agree": 3, "disagree": 0}}, "HSE06-D3(BJ) against r²SCAN+rVV10": {"on_each_member's_sign": {"agree": 2, "disagree": 0, "too_close_to_tell": 1}, "on_each_pair's_order": {"agree": 3, "disagree": 0}, "mean_difference": 0.303, "mean_absolute_difference_as_percent_of_the_mean_size": 63.2, "mean_absolute_difference_in_changes_between_members_as_percent_of_their_mean_size": 24.5}, "rev-vdW-DF2 against r²SCAN+rVV10": {"on_each_member's_sign": {"agree": 2, "disagree": 0, "too_close_to_tell": 1}, "on_each_pair's_order": {"agree": 3, "disagree": 0}, "mean_difference": -0.117, "mean_absolute_difference_as_percent_of_the_mean_size": 24.3, "mean_absolute_difference_in_changes_between_members_as_percent_of_their_mean_size": 19.8}, "RPBE against r²SCAN+rVV10": {"on_each_member's_sign": {"agree": 2, "disagree": 0, "too_close_to_tell": 1}, "on_each_pair's_order": {"agree": 3, "disagree": 0}, "mean_difference": 0.42, "mean_absolute_difference_as_percent_of_the_mean_size": 87.5, "mean_absolute_difference_in_changes_between_members_as_percent_of_their_mean_size": 35.8}}}, {"quantity": "the adsorption energy, in eV", "methods_and_checks": ["Plane-wave PAW DFT on slabs in the DFT code, with no zero-point terms. A learned potential proposed the structures, r²SCAN+rVV10 converged them, and any other method is a single point on those. This sort of step hasn't been checked against measurements. Where 17 saddles from the same search were set against experiments, mostly for small molecules on silicon and metals, r²SCAN+rVV10's energy from the gas was off by 0.38 eV on average (70% of their mean size), and too low in 16. RPBE has no dispersion term, so can put a state that dispersion binds, as it does a large adsorbed molecule, far too high. The methods' agreement is therefore also counted without it."], "members": [{"member": "ClF₃", "r²SCAN+rVV10": -0.37, "HSE06-D3(BJ)": -0.32, "rev-vdW-DF2": -0.38, "RPBE": 0.07}, {"member": "Cl₂", "note": "Its own record lists a doubt.", "r²SCAN+rVV10": -0.26, "HSE06-D3(BJ)": -0.3, "rev-vdW-DF2": -0.27, "RPBE": 0.03}, {"member": "O₃", "note": "Its own record lists a doubt.", "r²SCAN+rVV10": -0.26, "HSE06-D3(BJ)": -0.17, "rev-vdW-DF2": -0.25, "RPBE": 0.1}], "agreement": {"margin": 0.03, "all methods but RPBE": {"on_each_member's_sign": {"agree": 3, "disagree": 0}, "on_each_pair's_order": {"agree": 1, "disagree": 0, "too_close_to_tell": 2}}, "all methods": {"on_each_member's_sign": {"agree": 0, "disagree": 2, "too_close_to_tell": 1}, "on_each_pair's_order": {"agree": 0, "disagree": 1, "too_close_to_tell": 2}}, "HSE06-D3(BJ) against r²SCAN+rVV10": {"on_each_member's_sign": {"agree": 3, "disagree": 0}, "on_each_pair's_order": {"agree": 1, "disagree": 0, "too_close_to_tell": 2}, "mean_difference": 0.0333, "mean_absolute_difference_as_percent_of_the_mean_size": 20.2, "mean_absolute_difference_in_changes_between_members_as_percent_of_their_mean_size": 118.2}, "rev-vdW-DF2 against r²SCAN+rVV10": {"on_each_member's_sign": {"agree": 3, "disagree": 0}, "on_each_pair's_order": {"agree": 2, "disagree": 0, "too_close_to_tell": 1}, "mean_difference": -0.00333, "mean_absolute_difference_as_percent_of_the_mean_size": 3.4, "mean_absolute_difference_in_changes_between_members_as_percent_of_their_mean_size": 18.2}, "RPBE against r²SCAN+rVV10": {"on_each_member's_sign": {"agree": 0, "disagree": 2, "too_close_to_tell": 1}, "on_each_pair's_order": {"agree": 0, "disagree": 1, "too_close_to_tell": 2}, "mean_difference": 0.363, "mean_absolute_difference_as_percent_of_the_mean_size": 122.5, "mean_absolute_difference_in_changes_between_members_as_percent_of_their_mean_size": 136.4}}}, {"quantity": "the reaction energy, in eV", "methods_and_checks": ["Plane-wave PAW DFT on slabs in the DFT code, with no zero-point terms. A learned potential proposed the structures, r²SCAN+rVV10 converged them, and any other method is a single point on those. This sort of step hasn't been checked against measurements. Where 17 saddles from the same search were set against experiments, mostly for small molecules on silicon and metals, r²SCAN+rVV10's energy from the gas was off by 0.38 eV on average (70% of their mean size), and too low in 16. RPBE has no dispersion term, so can put a state that dispersion binds, as it does a large adsorbed molecule, far too high. The methods' agreement is therefore also counted without it. A member's note names its product. In a plain one just one of the gas's bonds has parted, no halogen has taken the site of one of the surface's anions, and no two of those have bonded. A product that has reacted further can lie far lower, and so doesn't compare with plain ones."], "members": [{"member": "ClF₃", "note": "Its path ends as ClF₂ (near the surface, with no covalent bond to it) + F (on 1 S), where the ClF₂ is held as an anion, with a Bader charge of -0.8. It's to the lowest product found. The path's own is -0.41 eV in r²SCAN+rVV10. The lowest product found with no other bond of the gas parted is another form of ClF₂ (near the surface, with no covalent bond to it) + F (on 1 S), where the ClF₂ is held as an anion, with a Bader charge of -0.8.", "r²SCAN+rVV10": -0.58, "HSE06-D3(BJ)": -0.51, "rev-vdW-DF2": -0.63, "RPBE": 0.06}, {"member": "Cl₂", "note": "Its own record lists a doubt. Its path ends as Cl (held as an anion, with a Bader charge of -0.5, near the surface but with no covalent bond to it) + Cl (on 1 S).", "r²SCAN+rVV10": 0.88, "HSE06-D3(BJ)": 0.98, "rev-vdW-DF2": 0.76, "RPBE": 1.47}, {"member": "F₂", "note": "Its path ends as 2 F (together on 1 S).", "r²SCAN+rVV10": -1.92, "HSE06-D3(BJ)": -1.69, "rev-vdW-DF2": -1.8, "RPBE": -1.14, "ωB97M-V": -1.62}, {"member": "O₃", "note": "Its own record lists a doubt. Its path ends as O (on 1 S) + O₂ (near the surface, with no covalent bond to it).", "r²SCAN+rVV10": -2.48, "HSE06-D3(BJ)": -2.5, "rev-vdW-DF2": -1.96, "RPBE": -1.7}], "agreement": {"margin": 0.03, "all methods but RPBE": {"on_each_member's_sign": {"agree": 4, "disagree": 0}, "on_each_pair's_order": {"agree": 6, "disagree": 0}}, "all methods": {"on_each_member's_sign": {"agree": 3, "disagree": 1}, "on_each_pair's_order": {"agree": 6, "disagree": 0}}, "HSE06-D3(BJ) against r²SCAN+rVV10": {"on_each_member's_sign": {"agree": 4, "disagree": 0}, "on_each_pair's_order": {"agree": 6, "disagree": 0}, "mean_difference": 0.095, "mean_absolute_difference_as_percent_of_the_mean_size": 7.2, "mean_absolute_difference_in_changes_between_members_as_percent_of_their_mean_size": 6.8}, "rev-vdW-DF2 against r²SCAN+rVV10": {"on_each_member's_sign": {"agree": 4, "disagree": 0}, "on_each_pair's_order": {"agree": 6, "disagree": 0}, "mean_difference": 0.117, "mean_absolute_difference_as_percent_of_the_mean_size": 13.8, "mean_absolute_difference_in_changes_between_members_as_percent_of_their_mean_size": 18.3}, "RPBE against r²SCAN+rVV10": {"on_each_member's_sign": {"agree": 3, "disagree": 1}, "on_each_pair's_order": {"agree": 6, "disagree": 0}, "mean_difference": 0.698, "mean_absolute_difference_as_percent_of_the_mean_size": 47.6, "mean_absolute_difference_in_changes_between_members_as_percent_of_their_mean_size": 6.2}}}]}